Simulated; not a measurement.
{"material": "amorphous Si₄₁H₃₂C₂₇ at 2.045 g/cm³", "nominal_atomic_percent": {"C": 27.0, "H": 32.0, "Si": 41.0}, "how_its_cells_were_made": "Learned potentials (NEPs) cooled 6 melts of about 129 atoms (starting temperature 3100 to 3500 K) at 6.7 to 29 K/ps, at the stated density. Of several coolings of each, the amorphous one of lowest energy was annealed by the learned potential PET-MAD. The amorphous ones were 1 from NEP89 and 5 from the NEP fitted to PBEsol. VASP, in r²SCAN+rVV10 without spin, then relaxed each glass's atoms at 0 K. Springs hindered gas molecules from forming while it was hot. The density is an input. So fast a quench leaves far more dangling bonds than a real film has, and the composition may really crystallise or unmix.", "caution": "Some of these results are doubtful; see the notes after them.", "remarks": ["Some of these results are doubtful; see the notes after them."], "cell": "Number 5 of 6. One cell's values scatter about the glass's.", "atoms_in_the_cell": {"C": 36, "H": 42, "Si": 54}, "structure": {"method": "A learned potential's quench, last relaxed in r²SCAN+rVV10 by our DFT code.", "cubic_cell_side_angstrom": 11.737, "positions_angstrom": {"C": [[6.92, 3.61, 8.01], [3.34, 10.04, 11.31], [5.48, 11.69, 9.87], [9.44, 4.13, 3.36], [8.22, 0.76, 8.15], [8.11, 7.93, 4.68], [8.46, 10.93, 5.21], [11.27, 1.55, 6.11], [8.72, 2.34, 0.99], [1.49, 3.08, 8.05], [1.5, 0.21, 0.85], [5.23, 1.08, 7.19], [4.25, 3.96, 6.51], [7.18, 5.43, 5.51], [8.16, 2.33, 5.59], [1.13, 11.3, 3.98], [11.44, 2.41, 1.21], [6.74, 2.5, 10.92], [4.26, 3.02, 9.41], [6.74, 10.16, 7.61], [4.1, 1.42, 0.17], [9.98, 0.98, 3.39], [10.0, 3.41, 8.03], [7.26, 6.0, 2.45], [10.2, 10.38, 7.35], [3.71, 9.98, 8.2], [1.35, 11.61, 7.05], [11.32, 0.97, 9.14], [2.65, 2.03, 2.54], [3.94, 11.2, 2.48], [11.14, 8.73, 4.8], [2.66, 1.65, 5.45], [3.83, 10.44, 5.59], [1.62, 2.92, 11.12], [0.78, 9.96, 9.51], [2.62, 0.64, 9.54]], "H": [[5.7, 0.14, 4.44], [0.75, 3.0, 4.08], [3.87, 5.79, 4.36], [7.58, 9.87, 2.83], [5.51, 1.84, 2.59], [5.36, 7.09, 0.74], [0.9, 8.98, 2.41], [2.05, 5.42, 5.85], [10.51, 8.07, 8.93], [0.27, 5.09, 0.59], [5.58, 9.56, 1.09], [3.56, 8.55, 1.93], [5.89, 9.63, 4.17], [2.99, 5.34, 8.58], [7.49, 8.24, 0.86], [0.03, 5.08, 6.85], [8.54, 4.5, 10.07], [9.42, 7.02, 6.84], [0.96, 8.71, 0.27], [5.19, 2.22, 4.7], [7.29, 0.91, 3.39], [8.98, 10.58, 1.68], [7.59, 8.05, 9.2], [5.59, 5.93, 7.68], [0.15, 5.22, 9.2], [8.52, 5.83, 8.16], [0.85, 6.85, 6.25], [0.19, 5.08, 4.38], [2.28, 7.73, 10.24], [3.97, 4.21, 0.17], [3.9, 7.72, 6.37], [5.58, 8.94, 10.14], [7.88, 10.28, 10.06], [5.5, 7.35, 4.17], [9.92, 10.48, 10.15], [5.45, 7.8, 8.12], [10.09, 6.02, 5.2], [5.97, 5.03, 10.1], [10.74, 3.88, 10.64], [6.44, 0.24, 0.77], [4.95, 4.41, 2.75], [7.31, 6.13, 11.47]], "Si": [[11.41, 0.46, 0.6], [7.09, 1.92, 7.22], [4.37, 2.17, 5.94], [3.19, 4.75, 5.17], [8.0, 7.02, 6.37], [8.53, 4.4, 8.58], [11.72, 4.25, 8.08], [9.95, 2.85, 6.24], [3.5, 3.04, 11.12], [4.58, 10.01, 9.9], [3.23, 3.93, 8.14], [8.38, 10.94, 7.1], [11.27, 0.46, 4.6], [7.84, 3.88, 4.47], [0.11, 9.79, 3.38], [10.26, 10.27, 5.48], [7.18, 11.31, 9.26], [6.84, 6.69, 4.09], [0.03, 3.77, 11.7], [4.12, 9.75, 1.26], [6.43, 4.31, 2.62], [3.16, 8.99, 6.61], [2.12, 10.93, 8.56], [11.22, 11.21, 10.24], [6.83, 6.91, 0.89], [1.26, 1.92, 9.54], [7.63, 9.62, 4.28], [4.27, 1.32, 1.98], [4.76, 10.8, 4.08], [8.4, 0.88, 4.37], [5.81, 0.96, 11.36], [9.94, 2.54, 2.3], [6.81, 8.32, 7.96], [11.33, 9.1, 8.24], [5.96, 4.77, 6.85], [10.2, 11.19, 2.26], [6.0, 3.61, 9.64], [10.58, 4.56, 4.73], [5.03, 10.9, 7.07], [1.5, 2.07, 1.09], [2.28, 11.54, 5.46], [2.16, 0.13, 2.57], [2.25, 2.86, 4.09], [1.79, 9.02, 10.81], [9.23, 5.71, 2.2], [9.63, 1.81, 9.07], [4.38, 1.2, 8.94], [0.71, 8.32, 6.28], [1.32, 1.8, 6.71], [2.86, 0.11, 11.34], [9.85, 7.4, 4.11], [11.31, 0.18, 7.43], [7.25, 3.22, 0.79], [8.46, 1.59, 11.06]]}}, "density": {"method": "It's an input.", "g_per_cm3": 2.04}, "pressure": {"method": "The static pressure at that density, in r²SCAN+rVV10 by our DFT code.", "known_error": "It was within 1.5 GPa of VASP's in 19 films. It depends on the quench, and isn't a prediction of a deposited film's stress.", "gpa": 0.0}, "thermal_conductivity": {"method": "Calculated by the harmonic theory of Allen and Feldman, in r²SCAN+rVV10 without spin, by our plane-wave PAW DFT code. That relaxed the cell's atoms again at its volume, to 0.003 eV/Å, and found its force constants by perturbation theory, at 500 eV and the k-point (¼, ¼, ¼). They were interpolated to 4×4×4 wavevectors, with the long-ranged forces of the Born charges. A mode's diffusivity sums its couplings to the others by the heat flux, and we gave that sum's delta function a Gaussian's standard deviation of 1.6 meV, which is four spacings of the lower half of the modes. The modes have Bose–Einstein statistics, and the structure is frozen at every temperature. Anharmonicity, the long free paths of sound waves, any electrons' heat and a film's interfaces are left out.", "known_error": "It failed its check, and can read far too low. For 17 films of silicon nitride, silicon and carbon at room temperature, it gave a median 0.7 of the measured value, and 0.4 to 1.0 for eight in ten. It told them apart no better than one constant does. Hydrogenated silicon came out at a third of the measured value, and a bulk diamond-like carbon at under a tenth. Three carbon films read 0.8 to 1.5 at room temperature, and 0.4 to 0.9 at 100 K.", "cautions": ["Some of these results are doubtful; see the notes after them."], "at_300_k_w_per_m_k": 0.657, "along_x_y_and_z_at_300_k_w_per_m_k": [0.767, 0.403, 0.801], "by_temperature_w_per_m_k": {"100 K": 0.294, "150 K": 0.428, "200 K": 0.526, "250 K": 0.601, "300 K": 0.657, "400 K": 0.734, "500 K": 0.78, "600 K": 0.809}, "notes_on_the_results": {"cautions": ["In this cell, halving or doubling the Gaussian changes the value at 100 K by 15%."]}}, "dielectric_response": {"method": "Perturbation theory in r²SCAN+rVV10 by our DFT code, on a shifted 2×2×2 mesh, with the ions' part from the harmonic modes at Γ. One soft mode can dominate that part in a cell.", "known_error": "These weren't checked against measurements, and defect levels in a quenched cell's gap can inflate them. In 16 cells the electronic constant was a median 7% above that of a method in VASP, and the static one 11%.", "electronic_dielectric_constant": 5.97, "static_dielectric_constant": 9.82, "mean_born_charges_e": {"C": -2.39, "H": -0.52, "Si": 1.99}}, "notes_on_the_results": {"caution": ["Some or all of this glass's cells have partly unmixed, into domains about as wide as a cell. So the values can depend on the cell's size, and needn't be a uniform glass's."], "remarks": ["The cells together hold free molecules, which a real film might lose: 2 CH4."]}, "run_times": ["r²SCAN+rVV10 relaxation, perturbation theory with a field and Allen–Feldman sums in our DFT code (132 atoms): 1,925 s on 16 vCPUs (AMD EPYC)."]}